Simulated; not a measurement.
{"formula": "WFePd14", "space_group": "P4/mmm", "property": "magnetic ground state among collinear orders", "method": {"name": "r²SCAN", "program": "dft", "known_error": "On metals of V to Ni other than oxides and halides in our tests, it told rightly whether a magnet has a net moment or is an antiferromagnet in 82 of 96, made strong magnets' net moments 14% too large on average, and gave moments to 13 of 22 that have no magnetic order. Its competing phases and elements may have used any of our builds. Put on one zero, their energies agreed within 0.13 meV per atom in nine of ten, but about one magnetic run in fifty ended in another state."}, "notes": ["The moments are spins alone, and a site's is that within a sphere whose radius is about 0.4 of its atom's shortest bond.", "A label such as Pd3 counts that element's sites, in the structure's order.", "The values with spin–orbit coupling rest on a further run, with no atom moved and the spins started along c. All the others leave it out.", "Moments that are too large can reverse the polarisation's sign, as they do in iron.", "r²SCAN puts the magnetic metals Cr, Fe and Co too low in energy beside many of their compounds, so one that has been made can seem unstable, most of all where that element is among its competing phases.", "In our tests r²SCAN made most magnetic metals' net moments too large, a few by over half. A weak moment can be several times too large, and even a large one may not be real."], "caution": "Some of these results are doubtful; see the notes after them.", "values": {"magnetic_order": "ferromagnetic", "kind_of_order_is_decided_in_this_method": false, "net_moment_μB_per_formula_unit": 4.43, "magnetisation_T": 0.22, "site_moments_μB": {"W": -0.11, "Fe": 3.58, "Pd3": 0.1, "Pd4": 0.11, "Pd5": 0.09}, "spin_polarisation_at_fermi_level_percent": -17, "with_spin_orbit": {"sizes_of_spin_moments_μB": {"Fe": 3.58}, "net_spin_moment_μB_per_formula_unit": 4.39}, "without_it_on_the_same_k_points": {"sizes_of_spin_moments_μB": {"Fe": 3.59}, "net_spin_moment_μB_per_formula_unit": 4.4}, "list_of_orders": [{"order": "spins opposed in half of the Fe–Fe pairs at 5.53 Å and all at 7.72 Å", "energy_meV_per_magnetic_atom": -2.4}, {"order": "parallel spins", "energy_meV_per_magnetic_atom": 0}, {"order": "spins opposed in all of the Fe–Fe pairs at 5.53 Å and none at 7.72 Å", "energy_meV_per_magnetic_atom": 1.6}, {"order": "spins opposed in 1/4 of the Fe–Fe pairs at 5.53 Å and none at 7.72 Å", "energy_meV_per_magnetic_atom": 5.1}]}, "structure": {"cell": {"a": 5.535, "c": 7.723}, "sites": [["W", "1a", 0, 0, 0], ["Fe", "1c", 0.5, 0.5, 0], ["Pd", "1b", 0, 0, 0.5], ["Pd", "1d", 0.5, 0.5, 0.5], ["Pd", "2e", 0, 0.5, 0.5], ["Pd", "2f", 0, 0.5, 0], ["Pd", "8r", 0.249, 0.249, 0.24]], "relaxed_in": "r²SCAN", "starting_structure": "a calculated one from the Alexandria database"}, "ground_state": {"method": "r²SCAN", "program": "dft", "energy_above_hull_meV_per_atom": 31}, "notes_on_the_results": {"notes": ["By their coarse meshes of k-points, the list's energies can be several meV off.", "The polarisation is averaged over about 0.1 eV, and is negative since it favours the minority spin.", "The magnetic order is undecided, since the lowest states are too close to rank with confidence. One of them has opposed spins and no net moment, and the values are for another.", "This is the lowest state found from eight collinear starts. The list's distances and energies, per Fe, are from rougher runs with fewer k-points, on the structure relaxed from parallel spins. With the full k-points, and relaxed only where that promised a gain, the best other state lies 0.5 meV per Fe higher. The list leaves out further states, from +11.0 up."]}}